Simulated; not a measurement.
{"formula": "ZrCu4In", "space_group": "F-43m", "property": "relaxed structure and formation energy", "method": {"name": "r²SCAN", "program": "dft", "known_error": "On alloys and other crystals with few anions or none in our tests, it missed measured formation enthalpies by 0.05 eV per atom and volumes by 1.5% on average. Its competing phases and elements may have used any of our builds. Put on one zero, their energies agreed within 0.13 meV per atom in nine of ten, but about one magnetic run in fifty ended in another state."}, "notes": ["A learned potential took the relaxation's first steps, and DFT finished it. No distortion of lower symmetry was looked for, except any that an order of spins or orbitals brings, so the crystal may be unstable against one.", "The hull is built from a list of measured and predicted phases of these elements, in the same method. Most of those were relaxed by a learned potential and then loosely by DFT, which in a few left the potential's cell as it was.", "In our tests the cohesive energies of 22 transition metals missed by 0.4 eV per atom on average, and a compound carries its elements' errors in proportion.", "The states at the Fermi level are averaged over about 0.1 eV.", "The formation energy is relative to ω-Zr (lower in r²SCAN than its usual form), fcc Cu and tetragonal In.", "Our list of phases has no other structure of this formula, so none was compared."], "values": {"formation_energy_eV_per_atom": -0.16, "energy_above_hull_meV_per_atom": 27, "cohesive_energy_eV_per_atom": 4.1, "band_gap_eV": 0.0, "states_at_fermi_level_per_eV_per_atom": 0.53, "unenhanced_sommerfeld_coefficient_mJ_per_K2_per_mol_of_atoms": 1.25, "density_g_per_cm3": 8.76, "volume_Å3_per_atom": 14.55, "magnetic_order": "none", "dimensions_of_bonding": 3, "is_polar": false, "nearest_neighbours_Å": {"Cu–Cu": 2.48, "Cu–In": 2.92, "Zr–Cu": 2.92}, "neighbours": {"Zr": "12 Cu at 2.92 Å and 4 In at 3.05 Å", "Cu": "6 Cu (3 at 2.48 and 3 at 2.50 Å), 3 Zr at 2.92 Å and 3 In at 2.92 Å [icosahedron]", "In": "12 Cu at 2.92 Å and 4 Zr at 3.05 Å"}, "lowest_mixture_of_other_formulas": [{"formula": "Cu2ZrIn", "space_group": "Fm-3m", "share_of_atoms": 0.667, "formation_energy_eV_per_atom": -0.281, "structure_is_from": "the Materials Project"}, {"formula": "Cu", "share_of_atoms": 0.333}], "energy_above_that_mixture_meV_per_atom": 27}, "structure": {"cell": {"a": 7.041}, "sites": [["Zr", "4a", 0, 0, 0], ["Cu", "16e", 0.6253, 0.6253, 0.6253], ["In", "4c", 0.25, 0.25, 0.25]], "relaxed_in": "r²SCAN", "before_relaxation": {"source": "a calculated one from the Alexandria database", "space_group": "F-43m", "cell": {"a": 7.121}, "sites": [["Zr", "4a", 0, 0, 0], ["Cu", "16e", 0.6256, 0.6256, 0.6256], ["In", "4c", 0.25, 0.25, 0.25]]}}, "notes_on_the_results": {"notes": ["The relaxed crystal is itself among the listed phases, one from Alexandria.", "No lower state came from starting with parallel or opposed spins."]}, "run_times": {"relaxation_and_ground_state": ["The learned potential PET-MAD, first guess at the structure, which DFT may not use (6 atoms): 12 s on 4 vCPUs (Intel Xeon).", "r²SCAN single point, 10 runs: from 5 s (6 atoms, 7×7×7 k-mesh, light settings) to 31 s (12 atoms, 256 k-points, spin-polarised, light settings) on 4 vCPUs (AMD EPYC), summing to 1.9 min.", "r²SCAN relaxation (6 atoms, 432 k-points, 5 steps): 11 s on 4 vCPUs (AMD EPYC).", "r²SCAN single point with band energies (6 atoms, 8×8×8 k-mesh, bands at 96 k-points): 13 s on 4 vCPUs (AMD EPYC).", "Together these used 10 vCPU-minutes."]}}